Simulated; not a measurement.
{"formula": "VCr2", "space_group": "I4/mmm", "property": "Bader charges", "method": {"name": "r²SCAN, with Bader's analysis of the density", "program": "our DFT code", "known_error": "In our tests on over 100 crystals, our DFT code's and VASP's mean charges of an element differed by 0.01 e in the median, and by about 0.3 e at most, in perchlorates, where our DFT code's match a calculation with all the electrons."}, "notes": ["A Bader charge is not an oxidation state: in a salt it's usually smaller, and in an alloy it also counts how the atoms share the space.", "Our own script averages the atoms' charges, and gives any maximum of the density on a bond between two like atoms of a non-metal or metalloid to those atoms.", "Electrons between the atoms, as in an electride, count as an atom's unless the density has a maximum there.", "The remaining notes are on the crystal's structure and ground state.", "r²SCAN puts the magnetic metals Cr, Fe and Co too low in energy beside many of their compounds, so one that has been made can seem unstable, most of all where that element is among its competing phases.", "r²SCAN can give a metal moments that are too large, or that the real one lacks, and can choose the wrong order."], "values": {"mean_charges_e": {"V": 0.46, "Cr": -0.23}, "mean_basin_volumes_Å3": {"V": 11.6, "Cr": 13.3}}, "structure": {"cell": {"a": 2.934, "c": 8.89}, "sites": [["V", "2a", 0, 0, 0], ["Cr", "4e", 0, 0, 0.3311]], "relaxed_in": "r²SCAN", "starting_structure": "a calculated one from the Open Quantum Materials Database"}, "ground_state": {"method": "r²SCAN", "program": "our DFT code", "energy_above_hull_meV_per_atom": 32, "magnetic_order": "antiferromagnetic"}, "run_times": {"this_property": ["Our DFT code, r²SCAN single point with Bader charges (6 atoms, 1,152 k-points, spin-polarised): 31 s on 4 vCPUs (AMD EPYC)."]}}